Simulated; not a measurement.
{"formula": "La3YCu2O8", "space_group": "P4mm", "property": "altermagnetism and spin splitting", "method": {"name": "r²SCAN+U (U = 3 eV on Cu)", "program": "dft", "known_error": "Its classing of a given order agreed with a second analysis for all 137 antiferromagnets in our tests, so it is as sure as the calculated order and structure."}, "notes": ["The remaining notes are on the crystal's structure and ground state.", "In our tests on ten oxides and oxychlorides of divalent Cu, the gap in r²SCAN with a U missed measured ones by 0.4 eV on average, and was from 1.0 too narrow to 0.4 too wide.", "r²SCAN+U can choose the wrong magnetic order, or give one to a crystal that really has none."], "values": {"is_altermagnet": false, "largest_spin_moment_within_a_sphere_μB": 0.57}, "structure": {"cell": {"a": 3.96, "c": 12.367}, "sites": [["La", "1a", 0, 0, 0], ["La", "1a", 0, 0, 0.3033], ["La", "1b", 0.5, 0.5, 0.5125], ["Y", "1b", 0.5, 0.5, 0.8046], ["Cu", "1a", 0, 0, 0.6673], ["Cu", "1b", 0.5, 0.5, 0.1518], ["O", "2c", 0.5, 0, 0.1514], ["O", "2c", 0.5, 0, 0.4077], ["O", "2c", 0.5, 0, 0.6648], ["O", "2c", 0.5, 0, 0.8952]], "relaxed_in": "r²SCAN+U (U = 3 eV on Cu)", "starting_structure": "a guess, made by putting other elements into another crystal's structure, and relaxing or resizing it with learned potentials"}, "ground_state": {"method": "r²SCAN+U", "program": "dft", "energy_above_hull_meV_per_atom": 18, "magnetic_order": "antiferromagnetic"}, "notes_on_the_results": {"notes": ["In the calculated order, spins are opposed in all of the Cu1–Cu1 pairs at 3.96 Å and in all of the Cu2–Cu2 pairs at 3.96 Å. An element's sites are numbered as they come in the structure. The real crystal's pattern can be another.", "It isn't an altermagnet, since a translation takes one spin's atoms to the other's, which makes the two spins' bands the same at every k-point. None of the orders that were searched is one."]}}